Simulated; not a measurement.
{"formula": "MnSc2CrO6", "space_group": "P2_1/c", "property": "altermagnetism and spin splitting", "method": {"name": "r²SCAN+U (U = 1.7 eV on Mn and 1 eV on Cr)", "program": "dft", "known_error": "Its classing of a given order agreed with a second analysis for all 137 antiferromagnets in our tests, and r²SCAN overstated the largest splitting by 40% in the one metal that we set against photoemission (Yang et al., arXiv:2405.12575)."}, "notes": ["In the calculated order, spins are parallel out to 3.62 Å, and opposed in all of the Cr–Mn pairs at 3.95 Å and in none of the Cr–Cr pairs at 4.95 Å. The real crystal's pattern can be another.", "The remaining notes are on the crystal's structure and ground state.", "In our tests on oxides, the gap in r²SCAN with a U missed measured ones by 0.5 eV on average, and was about as often too wide as too narrow.", "r²SCAN+U can choose the wrong magnetic order, or give one to a crystal that really has none."], "values": {"is_altermagnet": true, "largest_spin_moment_within_a_sphere_μB": 3.32, "wave_type": "d", "mean_splitting_in_the_top_1_eV_of_filled_states_eV": 0.039, "mean_splitting_in_the_bottom_1_eV_of_empty_states_eV": 0.005, "largest_splitting_in_those_filled_states_eV": 0.235, "is_clearly_below_other_sorts_of_order": true, "best_other_order_less_best_altermagnet_meV_per_magnetic_atom": 2.4}, "structure": {"cell": {"a": 4.953, "b": 5.276, "c": 9.461, "beta": 123.51}, "sites": [["Cr", "2a", 0, 0, 0], ["Mn", "2d", 0.5, 0, 0.5], ["Sc", "4e", 0.226, 0.068, 0.7566], ["O", "4e", 0.1123, 0.1982, 0.4147], ["O", "4e", 0.24, 0.7015, 0.4295], ["O", "4e", 0.382, 0.0728, 0.2322]], "relaxed_in": "r²SCAN+U (U = 1.7 eV on Mn and 1 eV on Cr)", "starting_structure": "a guess, made by putting other elements into a known structure and scaling its cell"}, "ground_state": {"method": "r²SCAN+U", "program": "dft", "energy_above_hull_meV_per_atom": 39, "magnetic_order": "antiferromagnetic"}, "notes_on_the_results": {"notes": ["It is an altermagnet, of d-wave type. No translation or inversion takes one spin's atoms to the other's, but a twofold screw rotation does. So the two spins' bands are split, with a sign that changes across two surfaces through Γ. Of the orders that were searched, the best that isn't an altermagnet lies 2.4 meV per Cr or Mn atom higher. That compares the best order of each sort on the structure and k-points of the search's rougher runs, and so leaves out what each gains by relaxing. An order that alternates from cell to cell is no altermagnet. For each of the 7 distinct ways to double the cell, the one that is most like this order was also run, with no atom moved from this order's own relaxed structure. The lowest of those, which alternates across the (001) planes, lies 2.8 meV per Cr or Mn atom higher. The energy that is given for the best other order counts the lowest of the doubled cells too.", "The splittings leave out spin–orbit coupling, and are between each band and the same band of the other spin at its k-point. A mean splitting is over a mesh of 1,009 k-points that is skewed to keep off the planes where symmetry allows no splitting. The largest splitting found in the top 1 eV of the filled states is 0.24 eV, between −0.82 and −0.59 eV from the valence top, at a point near k = (0.32, 0.16, 0.15). Bands are paired in order of energy, which understates a splitting where they cross. Here k is in the reciprocal axes of the conventional cell."]}, "run_times": {"this_property": ["r²SCAN+U single point with band energies (20 atoms, 192 k-points, bands at 504 k-points, spin-polarised): 92 s on 16 vCPUs (AMD EPYC).", "r²SCAN+U single point, 8 runs (spin-polarised): from 17 s (20 atoms, 96 k-points) to 66 s (40 atoms, 48 k-points) on 16 vCPUs (AMD EPYC), summing to 6.2 min.", "Together these used 2.1 vCPU-hours."]}}